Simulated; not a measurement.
{"formula": "AgMo6Se8", "space_group": "R-3", "property": "electron–phonon coupling and superconductivity", "method": {"name": "An attempt at harmonic phonons and their coupling to the electrons by linear response in r²SCAN, without spin–orbit coupling", "program": "dft", "known_error": "In our tests, several metals that have been made had an imaginary phonon in PBEsol, and of the 48 that didn't, three had one in r²SCAN."}, "caution": "The crystal's structure or ground state is in some doubt; see the notes after the results.", "values": {"electron_phonon_coupling_lambda": null, "superconducting_temperature_K": null}, "structure": {"cell": {"a": 9.807, "c": 11.345}, "sites": [["Ag", "3a", 0, 0, 0], ["Mo", "18f", 0.0151, 0.1645, 0.4017], ["Se", "6c", 0, 0, 0.2244], ["Se", "18f", 0.0118, 0.3785, 0.253]], "relaxed_in": "r²SCAN", "starting_structure": "a calculated one from the Materials Project"}, "ground_state": {"method": "r²SCAN", "program": "dft", "energy_above_hull_meV_per_atom": 41, "magnetic_order": "none", "kind_of_order_is_decided_in_this_method": false}, "notes_on_the_results": {"notes": ["No value is given. In r²SCAN it has an imaginary harmonic phonon, of 2.8i meV at Γ. The crystal may distort, or be held by its atoms' own motion, or the functional may be wrong. A mode this small can also come from too few k-points. Over the two modes of that frequency, Ag has 89% of the atoms' mean square displacement. That displacement is 100% in the plane of a and b. Of the mean square motion between Ag and its nearest neighbours (Se), nearly all is across the bonds.", "The remaining notes are on the crystal's structure and ground state.", "The magnetic order is undecided, since the lowest states are too close to rank with confidence."]}, "run_times": {"this_property": ["r²SCAN single point (15 atoms, 32 k-points): 10 s on 4 vCPUs (Intel Xeon).", "r²SCAN single point (15 atoms, 275 k-points): 6 s on 16 vCPUs (AMD EPYC).", "r²SCAN relaxation (15 atoms, 128 k-points, 4 steps): 17 s on 16 vCPUs (AMD EPYC).", "r²SCAN DFPT electron–phonon coupling with its ground state, Boltzmann resistivity and Eliashberg equations, stopped early after an imaginary phonon (15 atoms, 108 k-points, 4-point q-mesh): 1.9 min on 60 vCPUs (AMD EPYC).", "Together these used 2.0 vCPU-hours."]}}